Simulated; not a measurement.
{"formula": "BaSc2(SeO3)4", "space_group": "P-1", "property": "relaxed structure and formation energy", "method": {"name": "r²SCAN", "program": "dft", "known_error": "On oxides and halides in our tests, it missed measured formation enthalpies by 0.07 eV per atom and volumes by 1% on average. Its competing phases and elements may have used one too. Put on one zero, their energies agreed within 0.13 meV per atom in nine of ten, but about one magnetic run in fifty ended in another state."}, "notes": ["A learned potential took the relaxation's first steps, and DFT finished it. No distortion of lower symmetry was looked for, except any that an order of spins or orbitals brings, so the crystal may be unstable against one.", "The hull is built from a list of measured and predicted phases of these elements, in the same method. Most of those were relaxed by a learned potential and then loosely by DFT, which in a few left the potential's cell as it was.", "In our tests the cohesive energies of 22 transition metals missed by 0.4 eV per atom on average, and a compound carries its elements' errors in proportion.", "A label such as Sc1 counts that element's sites, in the structure's order.", "The formation energy is relative to bcc Ba, hcp Sc (ferromagnetic in r²SCAN, unlike the real metal; the moments lower that metal by about 40 meV per Sc atom), trigonal Se and O₂ molecules.", "Our list of phases has no other structure of this formula, so none was compared.", "The gap in r²SCAN is typically 20 to 30% too narrow, by our tests."], "structure": {"cell": {"a": 5.374, "b": 7.079, "c": 7.975, "alpha": 85.67, "beta": 89.52, "gamma": 85}, "sites": [["Ba", "1a", 0, 0, 0], ["Sc", "1b", 0, 0, 0.5], ["Sc", "1e", 0.5, 0.5, 0], ["Se", "2i", 0.0063, 0.5479, 0.735], ["Se", "2i", 0.4766, 0.1992, 0.687], ["O", "2i", 0.0231, 0.7119, 0.5721], ["O", "2i", 0.16, 0.6424, 0.8936], ["O", "2i", 0.2459, 0.9359, 0.2999], ["O", "2i", 0.2744, 0.03, 0.6782], ["O", "2i", 0.2976, 0.4155, 0.2095], ["O", "2i", 0.4368, 0.241, 0.895]], "relaxed_in": "r²SCAN", "before_relaxation": {"source": "a calculated one from the Open Quantum Materials Database", "space_group": "P-1", "cell": {"a": 5.365, "b": 6.988, "c": 7.89, "alpha": 84.81, "beta": 89.63, "gamma": 84.49}, "sites": [["Ba", "1a", 0, 0, 0], ["Sc", "1b", 0, 0, 0.5], ["Sc", "1e", 0.5, 0.5, 0], ["Se", "2i", 0.0035, 0.5405, 0.7346], ["Se", "2i", 0.4733, 0.1991, 0.6863], ["O", "2i", 0.0337, 0.7019, 0.5616], ["O", "2i", 0.1534, 0.6423, 0.8959], ["O", "2i", 0.245, 0.9418, 0.2986], ["O", "2i", 0.2733, 0.0232, 0.6812], ["O", "2i", 0.3087, 0.4143, 0.2203], ["O", "2i", 0.4344, 0.238, 0.9001]]}}, "values": {"formation_energy_eV_per_atom": -1.993, "energy_above_hull_meV_per_atom": 0, "cohesive_energy_eV_per_atom": 4.85, "band_gap_eV": 4.53, "gap_is_direct": false, "least_direct_gap_eV": 4.57, "density_g_per_cm3": 4.05, "volume_Å3_per_atom": 15.86, "magnetic_order": "none", "dimensions_of_bonding": 3, "is_polar": false, "nearest_neighbours_Å": {"Se–O": 1.68, "Sc–O": 2.07, "Ba–O": 2.73}, "neighbours": {"Ba": "8 O at 2.73 to 3.09 Å [2 more O at 3.42 Å]", "Sc1 and Sc2": "6 O at 2.07 to 2.16 Å [ScO₆ octahedron, angles 83 to 97°]", "Se1 and Se2": "3 O at 1.68 to 1.72 Å [SeO₃ trigonal pyramid]", "O1 and O5": "1 Se at 1.68 to 1.69 Å and 1 Sc at 2.07 Å (Se–O–Sc 134 to 145°)", "O2, O3 and O4": "1 Se at 1.69 to 1.72 Å, 1 Sc at 2.09 to 2.16 Å (Se–O–Sc 121 to 130°) and 1 Ba at 2.73 to 2.95 Å", "O6": "1 Se at 1.72 Å, 1 Sc at 2.13 Å (Se–O–Sc 125°) and 1 Ba at 3.09 Å"}, "shortest_distances_of_other_pairs_Å": {"Ba–Sc": 3.99}, "lowest_mixture_of_other_formulas": [{"formula": "Sc2(SeO3)3", "space_group": "P6_3/m", "share_of_atoms": 0.737, "formation_energy_eV_per_atom": -1.937, "structure_is_from": "the Materials Project"}, {"formula": "BaSeO3", "space_group": "P2_1/m", "share_of_atoms": 0.263, "formation_energy_eV_per_atom": -2.066, "structure_is_from": "the Materials Project"}], "energy_above_that_mixture_meV_per_atom": -21}, "notes_on_the_results": {"notes": ["Through its 8 O, Ba shares edges with 2 Sc and 2 Se, and corners with 4 Sc and 4 Se. Through its 6 O, Sc1 shares edges with 2 Ba, and corners with 6 Se. Through its 6 O, Sc2 shares corners with 4 Ba and 6 Se. Through its 3 O, Se1 shares corners with 1 Ba and 3 Sc. Through its 3 O, Se2 shares an edge with 1 Ba, and corners with 1 Ba and 3 Sc.", "The relaxed crystal is itself among the listed phases, one from OQMD.", "No moments survive from a start with parallel spins.", "The band gap is indirect, from the zone-boundary point k = (0.5, 0.5, 0) to Γ. The least direct gap lies at the zone-boundary point k = (0.5, 0.5, 0). Here k is in the reciprocal axes of the conventional cell."]}, "run_times": {"relaxation_and_ground_state": ["The learned potential PET-MAD, first guess at the structure, which DFT may not use (19 atoms): 12 s on 4 vCPUs (AMD EPYC).", "r²SCAN single point, 2 runs (19 atoms): 9 s (36 k-points, spin-polarised) and 13 s (144 k-points) on 16 vCPUs (AMD EPYC).", "r²SCAN relaxation (19 atoms, 36 k-points, 6 steps): 11 s on 16 vCPUs (AMD EPYC).", "r²SCAN single point with band energies, 3 runs (19 atoms, 36 k-points): from 6 s (bands at 15 k-points) to 17 s (bands at 129 k-points) on 16 vCPUs (AMD EPYC), summing to 33 s.", "Together these used 18 vCPU-minutes."]}}